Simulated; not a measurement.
{"material": "amorphous SiO₂/largely crystalline HfO₂ with an oxide layer of 50% Ba and 50% In", "family": "dipole layers between amorphous silica and largely crystalline hafnia", "design": {"dopant": "In", "codopant": "Ba", "share": 50}, "added_cations_1e14_per_cm2": {"Ba": 3.63, "In": 3.63}, "method": "Learned potentials made this structure. NEP89 quenched the two films, and PET-MAD relaxed them, and then, with every mass set to 25 u, melted the middle of the stack at 5000 K, held it at 3200 K for 4.5 ps, cooled it to 1400 K in 9 ps and then to 100 K, and relaxed it. r²SCAN at 500 eV (PAW, Γ point, dipole correction) then relaxed it for up to 12 steps, towards 0.12 eV/Å. Atoms tagged 0 stayed where the potentials put them, and those tagged 2 moved as one body. The undoped stacks' and crystalline oxides' values were calculated beforehand in the DFT code, with the same PAW files. A threshold shift is the vacuum step of a blank, which is the same stack with a layer of HfO₂, less this stack's.", "check_against_measurements": "This method missed its check: for six elements, differences between mean shifts were 0.32 V off, where 0.25 was allowed and predicting no change gives 0.44. That supports a large change's direction, and not its size. The other quantities are unchecked. No measured shift was compared for Ba. No measured shift was compared for In.", "limits": "There is no silicon channel, gate metal or fixed charge, and the layer was put at the interface by hand. The potentials have no explicit long-range electrostatics. PET-MAD's energies favour large dipoles more than r²SCAN's do, so it probably exaggerates differences between layers. The slab's free faces can set its gap. The melt's height is fixed by an assumed volume for each oxide, which the added thickness mostly repeats.", "note": "This is one small glass. Its step scatters from glass to glass by 0.6 to 1.2 V, depending on the layer, so only the mean of many is a prediction. A state's shares are as the DFT code divides it among the atoms, and another division would give other shares.", "zero_of_the_shifts": "The blank only adds HfO₂ to HfO₂, which should shift nothing, yet its vacuum step lies 0.26 ± 0.05 V from that of the stack with no layer, for an unknown cause. So the zero of these shifts is unsure by about that much, and those from the blank were mostly more negative than the measured ones.", "threshold_shift_of_all_cells_V": {"mean": -0.942, "standard_error": 0.076, "cells": 127, "mean_from_the_stack_with_no_layer": -0.672}, "r2SCAN": {"vacuum_step_hafnia_less_silica_eV": 0.732, "slab_gap_eV": 2.971, "highest_filled_state_shares": {"Si": 0.0, "O": 0.94, "Hf": 0.04, "Ba": 0.01, "In": 0.01}, "lowest_empty_state_shares": {"Si": 0.14, "O": 0.61, "Hf": 0.02, "Ba": 0.04, "In": 0.18}, "threshold_shift_V": -2.211, "largest_force_left_eV_per_angstrom": 0.081, "dopants": {"Ba": {"effective_coordination_number": 4.99, "oxygen_bond_angstrom": 2.645, "share_of_its_oxygens_on_Si": 0.47, "share_of_its_oxygens_on_Hf": 0.53}, "In": {"effective_coordination_number": 5.22, "oxygen_bond_angstrom": 2.164, "share_of_its_oxygens_on_Si": 0.26, "share_of_its_oxygens_on_Hf": 0.74}}, "Si_O_Si_bridges": 45, "oxygens_on_one_Si": 6, "O_O_bonds": 0}, "structure_from_the_learned_potentials": {"cell_angstrom": [10.5, 10.5, 29.0], "elements": "Si O Si O O O O O O Si O O Si O O O Si O O O Si O O O Si O O O O O Si O Si Si Si Si Si Si O O O O O Si Si O O O Si O O Si O Si Si O O Si O Si O O O O Si O O O O O Si O O Hf O O O O O O O O Hf Hf O Hf O O Hf O O O O O O O O O Hf Hf Hf Hf Hf Hf Hf O Hf O O O O O Hf Hf Hf Hf O O O Hf O O O Hf O O O Hf O O O O O Hf Hf O O O O Hf O Hf O O Ba In In In O O O O O Ba O In Ba Ba O O O O", "tags": "001010011000010001111111000001010000111000110110110101100110010001101110211221221112112121212112221212111221111211212211222211222212122112121221111111111111111111", "positions_angstrom": [[4.132, 8.754, 5.752], [2.688, 8.373, 5.051], [0.337, 10.005, 12.459], [7.721, 10.191, 6.114], [3.807, 7.107, 14.683], [3.812, 10.216, 6.36], [1.936, 1.716, 5.871], [4.349, 2.685, 10.044], [4.185, 10.35, 10.24], [5.612, 3.394, 6.464], [0.353, 2.418, 7.961], [10.269, 0.332, 6.467], [8.254, 7.881, 8.288], [9.452, 2.701, 10.141], [8.756, 3.938, 7.723], [3.432, 5.638, 8.171], [9.342, 2.672, 8.554], [2.183, 1.524, 10.651], [4.024, 8.248, 12.203], [8.374, 2.704, 12.524], [4.336, 8.743, 10.66], [5.795, 5.298, 9.942], [4.117, 5.407, 12.664], [1.993, 6.822, 12.669], [0.407, 1.832, 6.422], [3.043, 1.366, 8.14], [9.001, 9.326, 8.271], [4.945, 4.82, 6.041], [0.233, 7.231, 5.372], [1.081, 8.999, 11.361], [9.237, 6.753, 5.811], [3.441, 7.951, 9.57], [8.638, 3.799, 6.096], [2.546, 6.866, 8.796], [3.883, 5.871, 6.616], [1.753, 7.31, 5.898], [3.566, 6.901, 13.125], [4.242, 3.917, 13.38], [6.797, 2.983, 10.568], [9.83, 2.774, 5.595], [2.514, 5.866, 5.72], [5.71, 3.415, 8.069], [3.112, 2.826, 12.798], [1.914, 1.941, 12.206], [7.04, 8.724, 5.894], [4.016, 3.941, 14.958], [1.531, 0.542, 12.972], [8.46, 1.379, 8.076], [5.623, 3.652, 9.672], [0.494, 2.814, 12.212], [4.424, 7.41, 6.641], [1.078, 7.381, 11.479], [5.634, 8.903, 5.09], [6.569, 6.638, 10.584], [9.62, 2.099, 11.683], [9.16, 6.843, 7.434], [8.917, 5.226, 5.383], [3.501, 1.303, 9.736], [7.879, 7.071, 9.598], [3.354, 1.25, 6.572], [6.888, 8.104, 7.416], [1.401, 6.583, 9.989], [7.098, 3.296, 5.799], [4.581, 2.198, 6.06], [8.854, 0.055, 7.226], [6.418, 0.895, 12.442], [5.74, 3.393, 12.968], [1.863, 7.658, 7.518], [10.101, 6.89, 11.852], [5.806, 8.065, 10.46], [6.733, 2.396, 12.141], [8.114, 7.74, 5.148], [9.186, 1.638, 23.895], [9.738, 0.086, 19.915], [8.29, 3.583, 18.108], [6.376, 1.636, 23.945], [9.186, 5.141, 23.893], [7.875, 1.123, 16.246], [1.446, 3.387, 22.134], [3.942, 8.637, 23.896], [0.424, 0.031, 18.178], [8.03, 5.157, 20.268], [7.261, 7.192, 16.029], [10.481, 10.385, 23.522], [6.181, 8.623, 16.842], [4.096, 3.575, 19.705], [3.937, 1.643, 23.891], [5.273, 5.399, 19.767], [7.814, 1.638, 22.422], [5.276, 8.417, 19.764], [3.978, 6.886, 21.936], [3.223, 4.101, 17.959], [9.192, 8.639, 23.896], [6.89, 7.915, 14.215], [0.964, 8.864, 16.394], [3.934, 5.141, 23.897], [6.376, 5.136, 23.946], [3.971, 3.394, 21.936], [6.837, 4.97, 18.565], [5.231, 6.887, 23.522], [9.688, 10.302, 16.539], [2.565, 5.139, 22.42], [9.639, 3.37, 19.771], [9.377, 6.924, 19.782], [3.955, 6.923, 19.859], [6.697, 3.388, 22.132], [10.483, 6.888, 23.518], [0.239, 1.754, 20.206], [0.097, 8.658, 19.91], [8.171, 1.674, 20.195], [0.184, 6.877, 18.126], [9.223, 3.386, 21.939], [1.438, 5.182, 18.401], [1.509, 8.717, 18.349], [7.813, 5.138, 22.422], [4.094, 10.283, 19.744], [9.226, 10.386, 21.938], [1.127, 5.138, 23.943], [7.832, 6.892, 18.268], [6.891, 8.926, 18.68], [1.126, 1.636, 23.949], [6.383, 8.639, 23.948], [6.7, 10.387, 22.13], [5.226, 3.388, 23.52], [5.975, 5.658, 16.774], [5.83, 0.212, 18.845], [6.702, 6.889, 22.135], [5.234, 10.386, 23.52], [1.45, 10.388, 22.134], [3.976, 10.384, 21.939], [8.047, 8.542, 20.343], [9.226, 6.889, 21.936], [8.454, 10.246, 18.338], [2.569, 8.639, 22.422], [2.562, 1.638, 22.423], [3.369, 1.693, 20.05], [2.73, 5.155, 20.265], [1.452, 6.889, 22.128], [0.064, 5.208, 20.012], [10.477, 3.386, 23.522], [5.765, 3.144, 18.697], [7.818, 8.638, 22.423], [1.133, 8.636, 23.945], [2.762, 8.644, 20.304], [6.012, 10.249, 14.668], [0.133, 7.049, 15.938], [3.736, 5.598, 16.2], [8.637, 7.442, 13.252], [9.981, 9.161, 13.516], [3.081, 10.014, 18.105], [8.859, 8.472, 16.154], [2.894, 6.965, 18.156], [1.534, 5.487, 16.272], [9.298, 3.327, 15.6], [0.433, 3.499, 18.1], [7.212, 1.659, 18.203], [2.186, 1.746, 16.998], [9.459, 5.236, 10.318], [9.803, 0.511, 11.628], [7.384, 6.244, 11.887], [9.009, 6.123, 14.964], [0.125, 1.265, 15.644]]}, "structure_after_r2SCAN": {"cell_angstrom": [10.5, 10.5, 29.0], "elements": "Si O Si O O O O O O Si O O Si O O O Si O O O Si O O O Si O O O O O Si O Si Si Si Si Si Si O O O O O Si Si O O O Si O O Si O Si Si O O Si O Si O O O O Si O O O O O Si O O Hf O O O O O O O O Hf Hf O Hf O O Hf O O O O O O O O O Hf Hf Hf Hf Hf Hf Hf O Hf O O O O O Hf Hf Hf Hf O O O Hf O O O Hf O O O Hf O O O O O Hf Hf O O O O Hf O Hf O O Ba In In In O O O O O Ba O In Ba Ba O O O O", "tags": "001010011000010001111111000001010000111000110110110101100110010001101110211221221112112121212112221212111221111211212211222211222212122112121221111111111111111111", "positions_angstrom": [[4.132, 8.754, 5.752], [2.688, 8.373, 5.051], [0.538, 10.137, 12.439], [7.721, 10.191, 6.114], [3.783, 7.482, 14.434], [3.812, 10.216, 6.36], [1.936, 1.716, 5.871], [4.39, 2.78, 10.04], [4.201, 10.462, 10.145], [5.612, 3.394, 6.464], [0.353, 2.418, 7.961], [10.269, 0.332, 6.467], [8.254, 7.881, 8.288], [9.475, 2.662, 10.135], [8.756, 3.938, 7.723], [3.432, 5.638, 8.171], [9.342, 2.672, 8.554], [2.218, 1.688, 10.625], [3.913, 8.39, 11.989], [8.416, 2.949, 12.451], [4.325, 8.858, 10.501], [5.665, 5.458, 9.865], [4.062, 5.624, 12.502], [1.864, 6.966, 12.551], [0.407, 1.832, 6.422], [3.043, 1.366, 8.14], [9.001, 9.326, 8.271], [4.945, 4.82, 6.041], [0.233, 7.231, 5.372], [1.195, 9.211, 11.223], [9.237, 6.753, 5.811], [3.476, 8.019, 9.417], [8.638, 3.799, 6.096], [2.546, 6.866, 8.796], [3.883, 5.871, 6.616], [1.753, 7.31, 5.898], [3.462, 7.112, 12.938], [4.245, 4.19, 13.3], [6.863, 3.318, 10.507], [9.83, 2.774, 5.595], [2.514, 5.866, 5.72], [5.71, 3.415, 8.069], [3.149, 3.034, 12.767], [1.97, 2.126, 12.176], [7.04, 8.724, 5.894], [4.005, 4.325, 14.863], [1.695, 0.702, 12.934], [8.46, 1.379, 8.076], [5.593, 3.811, 9.63], [0.529, 2.952, 12.157], [4.424, 7.41, 6.641], [1.007, 7.592, 11.339], [5.634, 8.903, 5.09], [6.493, 6.761, 10.519], [9.657, 2.181, 11.722], [9.16, 6.843, 7.434], [8.917, 5.226, 5.383], [3.523, 1.41, 9.717], [7.854, 7.032, 9.565], [3.354, 1.25, 6.572], [6.888, 8.104, 7.416], [1.395, 6.659, 9.959], [7.098, 3.296, 5.799], [4.581, 2.198, 6.06], [8.854, 0.055, 7.226], [6.479, 1.151, 12.189], [5.746, 3.619, 12.902], [1.863, 7.658, 7.518], [9.943, 7.306, 11.563], [5.816, 8.22, 10.335], [6.773, 2.668, 12.045], [8.114, 7.74, 5.148], [9.095, 2.571, 23.572], [9.637, 0.988, 19.605], [8.194, 4.448, 17.819], [6.286, 2.568, 23.622], [9.096, 6.073, 23.57], [7.77, 1.976, 15.94], [1.356, 4.32, 21.81], [3.851, 9.569, 23.573], [0.315, 0.941, 17.864], [7.944, 6.072, 19.953], [7.206, 7.972, 15.768], [10.39, 11.318, 23.199], [6.067, 9.39, 16.535], [4.004, 4.478, 19.429], [3.846, 2.576, 23.568], [5.162, 6.317, 19.415], [7.723, 2.57, 22.099], [5.169, 9.325, 19.437], [3.887, 7.819, 21.613], [3.116, 4.956, 17.657], [9.101, 9.571, 23.573], [6.836, 8.652, 13.899], [0.882, 9.778, 16.093], [3.843, 6.073, 23.574], [6.285, 6.069, 23.623], [3.88, 4.326, 21.613], [6.752, 5.841, 18.293], [5.14, 7.82, 23.199], [9.567, 11.16, 16.248], [2.474, 6.071, 22.097], [9.553, 4.267, 19.476], [9.29, 7.832, 19.458], [3.841, 7.835, 19.549], [6.606, 4.32, 21.81], [10.392, 7.82, 23.194], [0.145, 2.657, 19.893], [0.001, 9.557, 19.591], [8.08, 2.585, 19.869], [0.066, 7.78, 17.771], [9.132, 4.319, 21.616], [1.319, 6.105, 18.08], [1.413, 9.609, 18.038], [7.722, 6.07, 22.099], [3.995, 11.187, 19.421], [9.135, 11.318, 21.615], [1.036, 6.07, 23.62], [7.74, 7.764, 17.943], [6.782, 9.797, 18.368], [1.035, 2.569, 23.626], [6.292, 9.571, 23.624], [6.609, 11.319, 21.807], [5.135, 4.32, 23.197], [5.935, 6.415, 16.451], [5.716, 1.09, 18.473], [6.611, 7.821, 21.812], [5.143, 11.318, 23.197], [1.359, 11.32, 21.811], [3.885, 11.317, 21.616], [7.946, 9.448, 20.01], [9.135, 7.821, 21.613], [8.336, 11.134, 18.035], [2.478, 9.571, 22.099], [2.472, 2.57, 22.1], [3.28, 2.601, 19.713], [2.631, 6.065, 19.938], [1.362, 7.822, 21.805], [-0.026, 6.124, 19.685], [10.386, 4.319, 23.199], [5.671, 4.025, 18.443], [7.727, 9.57, 22.1], [1.042, 9.568, 23.622], [2.662, 9.572, 19.974], [5.884, 11.014, 14.594], [0.122, 7.959, 15.522], [3.713, 6.143, 15.989], [8.506, 7.924, 13.004], [10.328, 9.164, 13.485], [2.985, 10.918, 17.779], [8.751, 9.346, 15.816], [2.757, 7.852, 17.866], [1.436, 6.315, 15.947], [9.279, 4.208, 15.44], [0.331, 4.392, 17.782], [7.105, 2.543, 17.902], [2.047, 2.609, 16.742], [9.273, 5.185, 10.701], [9.845, 0.6, 11.786], [7.233, 6.422, 11.888], [8.909, 6.847, 14.789], [0.005, 2.039, 15.231]]}, "run_times": ["melt and quench of 2 cells with the learned potential PET-MAD, 64 runs (162 atoms): 2,210 to 11,181 s each on 4 vCPUs (AMD EPYC, Intel Xeon).", "r²SCAN relaxation, 127 runs (162 atoms): 112 to 1,257 s each on 16 vCPUs (AMD EPYC, Intel Xeon).", "HSE06 single point, 4 runs (162 atoms): 539 to 985 s each on 16 vCPUs (AMD EPYC, Intel Xeon)."]}